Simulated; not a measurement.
{"material": "Al0.67Sc0.33N with O on 6.25% of the anion sites and compensating vacancies on 2.08% of the cation sites, stress-free", "series": ["Wurtzites with 3 O on anion sites and 1 cation vacancy, in a cell of 48 formula units, stress-free: the host changes", "Al0.67Sc0.33N with 3n O on anion sites and n cation vacancies, in a cell of 48 formula units, stress-free: the number n changes"], "method": "Plane-wave PAW DFT in our DFT code, with static nuclei, in a neutral periodic cell of 48 formula units, Al31Sc16N45O3. Structures were searched with the learned potential PET-MAD, which also proposed the steps, and relaxed on r²SCAN+rVV10's forces at the k-point (¼, ¼, ¼). Values in r²SCAN, PBEsol and LDA are each relaxed again in that functional, on its own lattice, and HSE06's are single points on the r²SCAN+rVV10 structures. Energies, gaps and charges are taken on four k-points that include Γ, after a search for lower electronic states, which also tries spin in the main method, and in the others if the gap is narrow. A gap is between the last filled and the first empty level there, a defect's included. The smooth cutoff is centred at 570 eV, or 510 eV in HSE06. The cell's size and c/a are free, and it keeps its hexagonal or cubic shape. The cations are in one fixed quasi-random arrangement. Coordinations are Hoppe's effective ones, with their weighted bond lengths. PET-MAD tried each compensating vacancy or guest anion on each site in turn, separately in each stress-free phase. The layered structure is the wurtzite's own cell, relaxed with each column's mean buckling held at zero, so it needn't be a minimum. Rock salt and zinc blende have a quasi-random arrangement of their own. Two cells' levels are lined up by the mean electrostatic potential at their N atoms. There is no vibrational, surface or interface energy.", "known_errors": ["The checks against measurements give mean differences, for r²SCAN+rVV10 unless another method is named. Our marks were set beforehand. A value's is in brackets, and changes between compositions or stresses have to be within 50% of their size, with 80% going the right way.", "The lattice constant a, against AlScN and GaScN films: 0.8% off on 13 values (mark 1%); the changes are 31% off; 9 of 9 go the right way. This met our marks.", "The ratio c/a, against AlScN, AlBN, GaScN and ZnMgO films: 0.9% off on 20 values (mark 1.5%); the changes are 33% off; 12 of 12 go the right way. This met our marks.", "The HSE06 gap, against AlScN, AlBN, AlYN and ZnMgO films: 12% off on 13 values (mark 10%); the changes are 39% off; 7 of 8 go the right way. This missed our marks.", "The dopant's share past which rock salt is lower than wurtzite, against where it first appears in films: 33% off on 4 values (mark 25%). This missed our marks. It's 49% against 35 to 40% in AlScN, 37% against 58% in ZnMgO, and 19% against 30% in AlCrN.", "Other dopants weren't checked, nor the effects of vacancies or strain.", "VASP's r²SCAN+rVV10 differs by 1% on 7 energies (of 339 meV per formula unit on average).", "In undoped crystals, on 33 energies (of 350 meV per formula unit on average), the differences from the RPA are 3% for r²SCAN+rVV10, 5% for r²SCAN, 9% for PBEsol, 6% for LDA and 4% for HSE06.", "A doped cell's stress-free phases are searched twice, the second time harder. So a lower form may remain.", "Another quasi-random arrangement of the dopants changed 36 energies between phases by 5% on average, and 27 meV per formula unit at most."], "energy_over_the_wurtzite_phase_meV_per_formula_unit": {"layered hexagonal (held flat)": {"r²SCAN+rVV10": 86.3, "r²SCAN": 97.4, "PBEsol": 52.4, "LDA": 42.1, "HSE06": 87.1, "methods_agree_on_the_sign": "yes"}, "rock salt": {"r²SCAN+rVV10": 91.0, "r²SCAN": 136.3, "PBEsol": 22.0, "LDA": -3.3, "HSE06": 104.2, "methods_agree_on_the_sign": "no"}, "zinc blende": {"r²SCAN+rVV10": 117.1, "r²SCAN": 116.3, "PBEsol": 113.6, "LDA": 117.3, "HSE06": 122.8, "methods_agree_on_the_sign": "yes"}}, "lowest_of_these": {"r²SCAN+rVV10": "wurtzite", "r²SCAN": "wurtzite", "PBEsol": "wurtzite", "LDA": "rock salt", "HSE06": "wurtzite"}, "changes": {"from": "AlN with Sc on 33.3% of the cation sites, stress-free", "the layered hexagonal (held flat) phase's energy over the wurtzite phase's, in meV per formula unit": {"r²SCAN+rVV10": 10.7, "r²SCAN": 11.1, "PBEsol": 11.7, "LDA": 11.1, "HSE06": 13.0, "methods_agree_on_the_sign": "yes"}, "the rock salt phase's energy over the wurtzite phase's, in meV per formula unit": {"r²SCAN+rVV10": -10.9, "r²SCAN": -11.1, "PBEsol": -4.4, "LDA": -6.6, "HSE06": -4.8, "methods_agree_on_the_sign": "yes"}, "the zinc blende phase's energy over the wurtzite phase's, in meV per formula unit": {"r²SCAN+rVV10": 13.5, "r²SCAN": 14.2, "PBEsol": 14.7, "LDA": 14.1, "HSE06": 15.9, "methods_agree_on_the_sign": "yes"}, "the wurtzite phase's gap, in eV": {"r²SCAN+rVV10": -0.21, "r²SCAN": -0.23, "PBEsol": -0.15, "LDA": -0.13, "HSE06": -0.2, "methods_agree_on_the_sign": "yes"}, "the wurtzite phase's last filled and first empty levels, in eV": {"HSE06": [0.22, 0.02]}}, "phases": {"wurtzite": {"search": "PET-MAD relaxed 281 starts, of which 268 kept this phase, and r²SCAN+rVV10 refined 15.", "r²SCAN+rVV10": {"a_A": 3.263, "c_A": 4.998, "c_over_a": 1.532, "mean_u": 0.3974, "least_and_most_buckling_of_a_column_A": [0.04, 0.65], "volume_per_cation_site_A3": 23.03, "by_element": {"Al": {"coordination": 4.0, "bond_A": 1.9, "bader_charge_e": 2.5}, "Sc": {"coordination": 4.0, "bond_A": 2.073, "bader_charge_e": 1.89}, "N": {"coordination": 3.8, "bond_A": 1.943, "bader_charge_e": -2.29}, "O": {"coordination": 2.9, "bond_A": 1.899, "bader_charge_e": -1.58}}}, "r²SCAN": {"a_A": 3.265, "c_A": 5.016}, "PBEsol": {"a_A": 3.269, "c_A": 4.98}, "LDA": {"a_A": 3.246, "c_A": 4.925}, "gap_eV": {"r²SCAN+rVV10": 3.49, "r²SCAN": 3.52, "PBEsol": 3.04, "LDA": 3.01, "HSE06": 4.38}, "lowest_sites_found": [{"what": "cation vacancy", "bonded_sites": ["N", "O", "O", "O"]}, {"what": "O", "bonded_sites": ["Al", "Al", "Sc", "vacancy"], "nearest_vacancy_A": 2.0}, {"what": "O", "bonded_sites": ["Al", "Al", "Al", "vacancy"], "nearest_vacancy_A": 2.0}, {"what": "O", "bonded_sites": ["Sc", "Sc", "Sc", "vacancy"], "nearest_vacancy_A": 2.0}]}, "layered hexagonal (held flat)": {"r²SCAN+rVV10": {"a_A": 3.427, "c_A": 4.281, "c_over_a": 1.249, "mean_u": 0.5, "least_and_most_buckling_of_a_column_A": [0.0, 0.0], "volume_per_cation_site_A3": 21.77, "by_element": {"Al": {"coordination": 4.5, "bond_A": 1.969, "bader_charge_e": 2.51}, "Sc": {"coordination": 4.8, "bond_A": 2.102, "bader_charge_e": 1.89}, "N": {"coordination": 4.5, "bond_A": 2.009, "bader_charge_e": -2.3}, "O": {"coordination": 3.6, "bond_A": 1.984, "bader_charge_e": -1.6}}}, "r²SCAN": {"a_A": 3.432, "c_A": 4.288}, "PBEsol": {"a_A": 3.432, "c_A": 4.27}, "LDA": {"a_A": 3.406, "c_A": 4.228}, "gap_eV": {"r²SCAN+rVV10": 2.07, "r²SCAN": 2.09, "PBEsol": 1.67, "LDA": 1.61, "HSE06": 2.93}, "last_filled_and_first_empty_levels'_shifts_from_the_wurtzite_phase_eV": {"HSE06": [1.03, -0.43]}}, "rock salt": {"search": "PET-MAD relaxed 251 starts, of which 251 kept this phase, and r²SCAN+rVV10 refined 18.", "r²SCAN+rVV10": {"a_A": 4.211, "volume_per_cation_site_A3": 18.67, "by_element": {"Al": {"coordination": 5.8, "bond_A": 2.058, "bader_charge_e": 2.53}, "Sc": {"coordination": 5.9, "bond_A": 2.159, "bader_charge_e": 1.9}, "N": {"coordination": 5.7, "bond_A": 2.089, "bader_charge_e": -2.31}, "O": {"coordination": 4.5, "bond_A": 2.054, "bader_charge_e": -1.63}}}, "r²SCAN": {"a_A": 4.217}, "PBEsol": {"a_A": 4.21}, "LDA": {"a_A": 4.175}, "gap_eV": {"r²SCAN+rVV10": 1.74, "r²SCAN": 1.76, "PBEsol": 1.27, "LDA": 1.19, "HSE06": 2.55}, "last_filled_and_first_empty_levels'_shifts_from_the_wurtzite_phase_eV": {"HSE06": [0.82, -1.02]}, "lowest_sites_found": [{"what": "cation vacancy", "bonded_sites": ["N", "N", "N", "O", "O", "O"]}, {"what": "O", "bonded_sites": ["Al", "Al", "Al", "Al", "Sc", "vacancy"], "nearest_vacancy_A": 2.1}, {"what": "O", "bonded_sites": ["Al", "Al", "Sc", "Sc", "Sc", "vacancy"], "nearest_vacancy_A": 2.1}, {"what": "O", "bonded_sites": ["Al", "Al", "Al", "Sc", "Sc", "vacancy"], "nearest_vacancy_A": 2.1}]}, "zinc blende": {"search": "PET-MAD relaxed 251 starts, of which 251 kept this phase, and r²SCAN+rVV10 refined 6.", "r²SCAN+rVV10": {"a_A": 4.528, "volume_per_cation_site_A3": 23.21, "by_element": {"Al": {"coordination": 4.0, "bond_A": 1.901, "bader_charge_e": 2.49}, "Sc": {"coordination": 4.0, "bond_A": 2.073, "bader_charge_e": 1.87}, "N": {"coordination": 3.8, "bond_A": 1.948, "bader_charge_e": -2.27}, "O": {"coordination": 2.8, "bond_A": 1.839, "bader_charge_e": -1.69}}}, "r²SCAN": {"a_A": 4.535}, "PBEsol": {"a_A": 4.531}, "LDA": {"a_A": 4.493}, "gap_eV": {"r²SCAN+rVV10": 2.35, "r²SCAN": 2.35, "PBEsol": 1.92, "LDA": 1.92, "HSE06": 3.06}, "last_filled_and_first_empty_levels'_shifts_from_the_wurtzite_phase_eV": {"HSE06": [0.61, -0.71]}, "lowest_sites_found": [{"what": "cation vacancy", "bonded_sites": ["N", "O", "O", "O"]}, {"what": "O", "bonded_sites": ["Al", "Al", "Sc", "vacancy"], "nearest_vacancy_A": 2.0}, {"what": "O", "bonded_sites": ["Al", "Al", "Al", "vacancy"], "nearest_vacancy_A": 2.0}, {"what": "O", "bonded_sites": ["Al", "Al", "Sc", "vacancy"], "nearest_vacancy_A": 2.0}]}}, "r²SCAN+rVV10_structure_of_the_wurtzite_phase": {"cell_A": [[9.788, 0.0, 0.0], [0.0, 11.302, 0.0], [0.0, 0.0, 9.995]], "fractional_positions": {"Al": "0.9987 0.0095 0.0011; 0.1676 0.2437 0.0096; 0.9960 0.1587 0.2533; 0.9914 0.0064 0.5046; 0.1511 0.2518 0.4974; 0.9923 0.1663 0.7520; 0.9924 0.6713 0.2589; 0.1563 0.9253 0.2564; 0.9905 0.4963 0.5060; 0.9905 0.6709 0.7421; 0.1576 0.9199 0.7509; 0.3331 0.1666 0.2646; 0.5111 0.4074 0.2625; 0.5102 0.2474 0.5013; 0.3439 0.4968 0.0199; 0.5035 0.7475 0.9993; 0.5106 0.9199 0.2593; 0.5126 0.7512 0.5072; 0.5046 0.9135 0.7475; 0.8345 0.2475 0.9983; 0.6704 0.1616 0.2577; 0.6736 0.9986 0.5049; 0.8316 0.2488 0.5042; 0.6738 0.1655 0.7484; 0.8284 0.4152 0.7493; 0.6642 0.4973 0.9977; 0.8361 0.9202 0.2574; 0.6753 0.5014 0.5071; 0.8278 0.7513 0.5058; 0.6707 0.6684 0.7528; 0.8363 0.9210 0.7478", "Sc": "0.1643 0.4104 0.2299; 0.0077 0.4926 0.9834; 0.1594 0.7529 0.0010; 0.1565 0.7553 0.4910; 0.3328 0.9980 0.0035; 0.4994 0.2536 0.0008; 0.3359 0.9977 0.4867; 0.3258 0.1653 0.7341; 0.5028 0.4181 0.7403; 0.3391 0.6766 0.2446; 0.3315 0.4953 0.4802; 0.3326 0.6685 0.7477; 0.6701 0.0004 0.9954; 0.8340 0.4120 0.2477; 0.8351 0.7535 0.9920; 0.6698 0.6663 0.2462", "N": "0.9956 0.0010 0.1927; 0.1648 0.2243 0.2005; 0.9902 0.1665 0.4435; 0.1436 0.4115 0.4485; 0.9962 0.0048 0.6938; 0.0019 0.1730 0.9420; 0.1881 0.4063 0.0038; 0.9938 0.5177 0.1901; 0.1517 0.7609 0.2158; 0.9803 0.6577 0.4504; 0.1469 0.9310 0.4428; 0.1508 0.7566 0.7020; 0.9995 0.6632 0.9261; 0.1531 0.9271 0.9410; 0.3370 0.9992 0.2248; 0.5017 0.2432 0.2132; 0.3309 0.1843 0.4586; 0.5214 0.4094 0.4545; 0.3323 0.9835 0.6987; 0.5138 0.2409 0.6912; 0.3234 0.1691 0.9408; 0.4990 0.4278 0.9463; 0.3539 0.4946 0.2212; 0.5082 0.7684 0.1864; 0.3461 0.6793 0.4555; 0.5214 0.9101 0.4479; 0.5152 0.7528 0.6957; 0.3405 0.6594 0.9669; 0.5008 0.9035 0.9353; 0.6707 0.0011 0.2060; 0.8340 0.2342 0.1892; 0.6713 0.1623 0.4490; 0.8312 0.4125 0.4579; 0.6699 0.0007 0.6979; 0.8351 0.2513 0.6943; 0.6764 0.1729 0.9360; 0.8213 0.4084 0.9401; 0.6577 0.4897 0.1872; 0.8431 0.7617 0.2002; 0.6694 0.6643 0.4548; 0.8350 0.9165 0.4504; 0.6797 0.5088 0.6955; 0.8299 0.7561 0.6992; 0.6588 0.6593 0.9453; 0.8478 0.9275 0.9349", "O": "0.1418 0.2302 0.6772; 0.9719 0.5128 0.6919; 0.3387 0.5050 0.6812"}}, "run_times": ["one phase's search with PET-MAD, and its r²SCAN+rVV10 relaxations in our DFT code, 6 runs (95 atoms): 564 to 1,971 s each on 8 vCPUs (AMD EPYC, Intel Xeon).", "one route's r²SCAN+rVV10 relaxations and elastic bands in our DFT code, with starts and steps from PET-MAD (95 atoms): 827 s on 8 vCPUs (AMD EPYC).", "r²SCAN+rVV10 single points in our DFT code, with a search for lower electronic states and Bader charges (95 atoms): 389 s on 16 vCPUs (AMD EPYC).", "the phases, bands and saddle relaxed again in r²SCAN, in our DFT code, with steps from PET-MAD (95 atoms): 645 s on 8 vCPUs (AMD EPYC).", "r²SCAN single points in our DFT code, with a search for lower electronic states (95 atoms): 195 s on 16 vCPUs (AMD EPYC).", "the phases, bands and saddle relaxed again in PBEsol, in our DFT code, with steps from PET-MAD (95 atoms): 529 s on 8 vCPUs (AMD EPYC).", "PBEsol single points in our DFT code, with a search for lower electronic states (95 atoms): 58 s on 16 vCPUs (AMD EPYC).", "the phases, bands and saddle relaxed again in LDA, in our DFT code, with steps from PET-MAD (95 atoms): 486 s on 8 vCPUs (AMD EPYC).", "LDA single points in our DFT code, with a search for lower electronic states (95 atoms): 48 s on 16 vCPUs (AMD EPYC).", "HSE06 single points in our DFT code, with a search for lower electronic states (95 atoms): 35 s on one H200."]}